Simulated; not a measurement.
{"formula": "CsSc(SeO3)2", "space_group": "Pnma", "property": "the gap and the moments in a hybrid functional", "method": {"name": "a hybrid functional, starting from the crystal as relaxed in r²SCAN", "program": "dft", "settings": {"hybrid": "r2SCAN0"}, "run_in": "r²SCAN0", "as_run": ["The DFT code calculated the crystal as relaxed in r²SCAN, with no atom moved, in r²SCAN0, which has 25% exact exchange at every range, with the rest of exchange and correlation from r²SCAN."], "in_general": "Bands and any moments are made self-consistent in the hybrid from the ground state's magnetic order, with atoms held and without spin–orbit coupling. The less a crystal screens, the more exact exchange it needs. In our tests against 125 nonmagnetic solids' measured gaps, HSE06 was mostly nearer where PBE0 gave under 5 eV, which averaged 0.5 too wide. PBE0 was nearer above. Beyond 6.5 eV both fell short. The DFT code gives the levels and the moments, and our own scripts find the band edges among them."}, "notes": ["The DFT code calculated the crystal as relaxed in r²SCAN, with no atom moved, in r²SCAN0, which has 25% exact exchange at every range, with the rest of exchange and correlation from r²SCAN."], "structure": {"cell": {"a": 17.629, "b": 5.629, "c": 7.015}, "sites": [["Cs", "4c", 0.1064, 0.25, 0.1299], ["Sc", "4c", 0.3705, 0.25, 0.1465], ["Se", "4c", 0.0314, 0.25, 0.6091], ["Se", "4c", 0.2505, 0.25, 0.5844], ["O", "4c", 0.315, 0.25, 0.405], ["O", "4c", 0.4348, 0.25, 0.8848], ["O", "8d", 0.0524, 0.0139, 0.7518], ["O", "8d", 0.1953, 0.0164, 0.5209]], "relaxed_in": "r²SCAN", "starting_structure": "a measured one from the Crystallography Open Database"}, "values": {"band_gap_by_r²SCAN0_in_eV": 6.9}, "notes_on_the_results": {"notes": ["Band gap (r²SCAN0): 6.90 eV, indirect, from a point near k = (0, 0.25, 0.27) to the zone-boundary point k = (0, 0.5, 0.5). The least direct gap is 6.94 eV, at the zone-boundary point k = (0, 0.5, 0.5). r²SCAN's own gap is 4.76 eV, and its least direct gap is 4.79 eV. Here k is in the reciprocal axes of the conventional cell."]}, "run_times": {"this_calculation": ["r²SCAN0 single point with band energies (40 atoms, 12 k-points, bands at 9 k-points): 70 s on 32 vCPUs (AMD EPYC)."]}}